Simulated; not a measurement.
{"step": "NH3* + F* → NH2* + HF*", "face": "Ir(111)", "about": "Part of a network of reactions for the thermal atomic layer deposition of Ir on itself. The slab was cut from the crystal at rev-vdW-DF2's lattice (a = 3.859 Å), and is 11.1 Å thick, with its lowest 67% of atoms held. In rev-vdW-DF2's tests of this slab with Cl, CO and an adatom, a finer k-mesh than the energies' moved an energy of adsorption by up to 0.02 eV (1.0%), a wider cell (where the site was the same) by 0.05 eV (2.3%), and more held layers by 0.06 eV (2.9%), where the percentages are of those energies' mean size.", "method": "Plane-wave PAW DFT in our DFT code. rev-vdW-DF2 made the structures and vibrations, from starts that learned potentials proposed, and r²SCAN+rVV10, optB88-vdW and RPBE are single points on those structures. optB88-vdW is close kin to rev-vdW-DF2, so their agreement shows little, and RPBE has no dispersion, so it binds large fragments too weakly. A star marks what is adsorbed. Each fragment is alone in its cell on a clean face, where a film that grows is crowded and rough. Energies are electronic, with no zero-point energy unless they say so. The slab is Ir96, with its lowest 64 atoms held, in a cell of 1.03 nm² by 27.5 Å, with a dipole correction. Its k-mesh is 2×2 shifted for structures and 3×3 shifted for energies, which are extrapolated from a Gaussian smearing of 0.2 eV. Each energy had a search for lower electronic states. rev-vdW-DF2's also tested for a magnet, and the other methods have spin only where it found one. Wavenumbers are with the slab held still, so by the reduced mass the stretch of a bond to one of its atoms is too low, by up to about half where that atom is much the lighter. Reactants and products are each at their lowest found, and apart, from runs that aren't among those timed here. Atoms count as bonded within 1.22 times the sum of their covalent radii plus 0.1 Å, and hollows of different stacking aren't told apart.", "search": "The learned potential PET-MAD began 18 scans and 40 guesses with the bonds half made, and refined the lowest, which it also tried at 24 other places. Another learned potential climbed from 32 copies of the lowest tops. DFT tried 3 of the lowest paths, and a lower one may exist. Moves between sites and conformers are taken to be faster than the step. One calculator jumped between all these structures, which is the likely cause of any warning on its trajectory's energy.", "known_errors": ["Against 15 barriers of small molecules on Ru, Rh, Ir and NiAl, derived from measurements (three are those of functionals that match molecular beams, one of them RPBE), the mean absolute error was 0.41 eV (46% of the mean size) in rev-vdW-DF2, 0.50 (55%) in r²SCAN+rVV10, 0.35 (39%) in optB88-vdW and 0.16 (18%) in RPBE. On average rev-vdW-DF2 put the 7 from the gas 0.56 eV (77%) too low, the 5 splittings on the surface 0.29 eV (31%) too low and the 3 recombinations 0.28 eV (22%) too high. In rev-vdW-DF2, 29 differences between them of over 0.2 eV (0.87 on average) were 58% off, and 86% had the right sign. So rev-vdW-DF2 missed our pass mark (0.2 eV and 25%, with differences under 50% off and 85% right in sign). RPBE met it. Trends between faces are barely tested. No measured case had a halogen, a precursor or a large ligand, or was on Mo or a silicide.", "A random 162 steps were searched again on PET-MAD alone, about three times as hard and from another seed. In rev-vdW-DF2 its top was over 0.1 eV lower (about 14% of a typical barrier) in 24, and that much higher in 11. Only 10 of the lower ones were converged saddles that lead to the products, and those were at most 0.5 eV lower.", "As a test of the program alone, VASP made r²SCAN+rVV10 single points on the same structures for 1099 steps of smaller fragments without spin. Its barriers differed from our DFT code's by a mean 0.004 eV (0.6% of their mean size), and by at most 0.03."], "outcome": "The top is a saddle that was converged on DFT's forces, with a negative curvature along its mode. DFT relaxations from its two sides gave the structures before and after it. Those could stop at 0.05 eV/Å, so either may be a shelf and no true minimum.", "top_above_the_reactants_eV": {"rev-vdW-DF2": 0.84, "r²SCAN+rVV10": 0.97, "optB88-vdW": 0.86, "RPBE": 0.76, "range": "0.21 eV, 24% of their mean size (0.13 eV without RPBE)"}, "reaction_energy_eV": {"rev-vdW-DF2": 0.38, "r²SCAN+rVV10": 0.49, "optB88-vdW": 0.44, "RPBE": 0.29, "range": "0.20 eV, 50% of their mean size (0.11 eV without RPBE)", "signs": "agree"}, "rates": {"about": "By transition-state theory, at kT/h over the highest in free energy of the top and the two sides, with no tunnelling, diffusion or count of equivalent paths. Where two fragments meet, a constant is per site, and is to be multiplied by both coverages. The adsorbate's atoms vibrate harmonically on a rigid slab, with imaginary modes and those under 50 cm⁻¹ raised to that, which understates the entropy of what is loosely bound.", "°C": [200, 300, 400], "forward": {"rev-vdW-DF2_zero_point_change_to_the_top_eV": -0.11, "rev-vdW-DF2_prefactor_over_the_top_at_300_°C_per_s": "9.7e+12", "log10_rate_constant_per_s": {"rev-vdW-DF2": [5.1, 6.6, 7.6], "r²SCAN+rVV10": [3.8, 5.4, 6.6], "optB88-vdW": [5.0, 6.4, 7.5], "RPBE": [6.1, 7.3, 8.2], "range": [2.3, 1.9, 1.6], "range_without_RPBE": [1.3, 1.2, 1.0]}}, "backward": {"rev-vdW-DF2_zero_point_change_to_the_top_eV": -0.02, "rev-vdW-DF2_prefactor_over_the_top_at_300_°C_per_s": "2.8e+12", "log10_rate_constant_per_s": {"rev-vdW-DF2": [7.8, 8.6, 9.2], "r²SCAN+rVV10": [7.5, 8.4, 9.0], "optB88-vdW": [8.2, 8.9, 9.4], "RPBE": [7.6, 8.5, 9.1], "range": [0.7, 0.5, 0.4], "range_without_RPBE": [0.7, 0.5, 0.4]}}}, "in_rev-vdW-DF2": {"apart": {"NH3*": "N to 1 Ir", "F*": "F to 1 Ir", "HF*": "no bond to the slab", "NH2*": "N to 2 Ir"}, "along_the_path": {"before": {"eV_against_the_top_on_the_structures_mesh": -1.24, "parting_N1–H2_Å": 1.05, "forming_H2–F5_Å": 1.68, "bonded": "N to 1 Ir; F to 1 Ir"}, "top": {"eV_against_the_top_on_the_structures_mesh": 0.0, "parting_N1–H2_Å": 1.88, "forming_H2–F5_Å": 0.96, "bonded": "N to 1 Ir"}, "after": {"eV_against_the_top_on_the_structures_mesh": -0.6, "parting_N1–H2_Å": 2.92, "forming_H2–F5_Å": 0.95, "bonded": "N to 2 Ir"}}, "at_the_top": {"bonds_to_the_slab_Å": {"N1–Ir(s)": [2.01]}, "own_bonds_Å": {"N1–H3": 1.02, "N1–H4": 1.02, "H2–F5": 0.96}, "bader_charge_e": -0.3, "bader_charges_e": {"N1": -1.02, "H2": 0.68, "H3": 0.39, "H4": 0.39, "F5": -0.74}, "work_function_eV": {"clean": 5.75, "with_it": 5.62}, "d_band_centre_of_the_bonded_atoms_when_clean_eV": -2.13, "largest_move_of_a_slab_atom_Å": 0.09, "wavenumbers_cm-1": "242i 37 52 112 155 392 402 519 694 714 755 1473 3357 3357 3475", "structure_Å": "N1 0.00 0.00 1.95; H2 -1.75 0.05 2.62; H3 0.30 -0.86 2.41; H4 0.38 0.83 2.40; F5 -2.64 0.06 2.99; Ir(s) -0.76 0.04 0.09"}}, "notes_on_the_results": {"doubts": ["The minimum just before the top, with the reactants side by side, lies 0.44 eV below them apart, so the barrier from there is that much higher."]}, "run_times": ["a search for a fragment's poses with the learned potential PET-MAD (100 atoms): 77 s on 16 vCPUs (AMD EPYC).", "a search for a step's saddles with the learned potential PET-MAD (101 atoms): 1,882 s on 16 vCPUs (AMD EPYC).", "rev-vdW-DF2 search for a saddle and its ends in our DFT code, with the learned potential PET-MAD choosing the steps (101 atoms): 1,747 s on 16 vCPUs (AMD EPYC).", "rev-vdW-DF2 relaxation of a slab in our DFT code (96 atoms): 58 s on 16 vCPUs (AMD EPYC).", "rev-vdW-DF2 single point on a slab in our DFT code, with a search for lower electronic states, 3 runs (96 to 101 atoms): 30 to 687 s each on 16 vCPUs (AMD EPYC).", "r²SCAN+rVV10 single point on a slab in our DFT code, with a search for lower electronic states, 2 runs (96 to 101 atoms): 206 to 250 s each on 16 vCPUs (AMD EPYC).", "optB88-vdW single point on a slab in our DFT code, with a search for lower electronic states, 2 runs (96 to 101 atoms): 52 to 99 s each on 16 vCPUs (AMD EPYC).", "RPBE single point on a slab in our DFT code, with a search for lower electronic states, 2 runs (96 to 101 atoms): 39 to 87 s each on 16 vCPUs (AMD EPYC).", "searches for saddles and their ends with a learned potential, and not DFT (101 atoms): 27 s on one shared H100.", "rev-vdW-DF2 force constants of an adsorbate by finite differences in our DFT code (101 atoms): 1,068 s on 16 vCPUs (AMD EPYC)."]}